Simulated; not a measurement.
{"formula": "Ti3PtC", "space_group": "R-3c", "property": "orbital make-up of the electronic states", "method": {"name": "r²SCAN, with Löwdin's projections of the states", "program": "our DFT code", "known_error": "In our tests on 61 crystals, our DFT code and VASP agreed within 0.05 eV on a centre and 1 point on a share nine times in ten, but another choice of orbitals often changes a share by 10 to 60% of itself, and typically moves a centre by 0.1 eV, or by 0.3 for an early metal's d and 0.7 for a metal's p."}, "notes": ["Our DFT code projects the states on free atoms' orbitals, made orthogonal by Löwdin's method, and our own script averages over energy, so counts and shares are approximate.", "A shell's centre is the mean energy of the middle 80% of its filled states, over all its element's atoms, and its marks are the means around their 10% and 90% points. Its count includes its share of the bonds, so a formally empty shell has one too.", "Energies are from the Fermi level, and states are counted down to −12 eV, or −17 for Ti 3d and C 2p. A shell may have gaps between its marks, so its centre is a mean and needn't be a level. Weight in a distant band can pull a mark far out, and the centre too.", "Densities of states are of both spins, and are converged to about 5%, except beside narrow peaks and in dips. Those at the Fermi level are averaged over about 0.1 eV, so beside a steep edge they take in its tail.", "The rest of the states lies in shells that aren't named, such as most elements' outer s, or in no orbital, as between the atoms. Most metals' empty p shells aren't projected on, so their neighbours' counts and shares take in part of that weight.", "These states are calculated without spin–orbit coupling, which would split Pt 5d."], "values": {"filled_shells": {"Ti 3d": {"electrons_per_atom": 2.8, "centre_eV": -2.41, "lower_mark_eV": -5.6, "upper_mark_eV": -0.5}, "Pt 5d": {"electrons_per_atom": 8.8, "centre_eV": -4.07, "lower_mark_eV": -4.8, "upper_mark_eV": -3.0}, "C 2p": {"electrons_per_atom": 3.5, "centre_eV": -3.64, "lower_mark_eV": -5.5, "upper_mark_eV": -2.2}}, "states_at_the_fermi_level_per_eV_per_atom": 0.3, "mean_states_per_eV_per_atom_in_ranges_from_the_fermi_level": {"−1.5 to 0 eV": 0.65, "−0.3 to 0 eV": 0.3, "0 to 0.3 eV": 0.57, "0 to 1.5 eV": 0.91}, "shares_at_the_fermi_level_percent": {"Ti 3d": 80, "Pt 5d": 7, "C 2p": 3, "the rest": 10}, "states_at_the_fermi_level_per_eV_per_atom_of_its_element": {"Ti 3d": 0.41, "Pt 5d": 0.099, "C 2p": 0.046}}, "structure": {"cell": {"a": 5.87, "c": 14.238}, "sites": [["Ti", "18e", 0.433, 0, 0.25], ["Pt", "6a", 0, 0, 0.25], ["C", "6b", 0, 0, 0]], "relaxed_in": "r²SCAN", "starting_structure": "a calculated one from the Alexandria database"}, "ground_state": {"method": "r²SCAN", "program": "our DFT code", "energy_above_hull_meV_per_atom": 0, "magnetic_order": "none"}, "notes_on_the_results": {"notes": ["Within 1.5 eV of the Fermi level the density of states, per eV and atom and averaged over about 0.1 eV, is highest (1.28) at −0.90 eV. It stays above half of that from −1.18 to −0.58 eV. Within 1.5 eV of the Fermi level it is lowest (0.28) at −0.10 eV."]}, "run_times": {"this_property": ["Our DFT code, r²SCAN single point with density of states (10 atoms, 8×8×8 k-mesh, 14×14×14 k-mesh for the density of states): 16 s on 16 vCPUs (AMD EPYC)."]}}